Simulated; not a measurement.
{"material": "amorphous SiO₂", "defect": "F in place of O", "method": "These results are calculated by density functional theory, in the hybrid HSE06 unless a key names another functional. The film is modelled by 6 periodic cells, with no surface, which were chosen from 12 for a low energy, a wide gap and few dangling bonds. First the learned potential PET-MAD-S 1.6 quenched them from the melt at about 80 K/ps, with springs to keep hot anions from pairing. r²SCAN then aged each by keeping whichever of over 100 local disturbances lowered it, and r²SCAN+rVV10 relaxed it to zero stress. Plain r²SCAN then relaxed its atoms once more. Each site is a random O atom of a cell. The film only relaxes about the defect, and isn't melted or annealed with it, so an impurity that was there during growth may be bonded otherwise. Our plane-wave PAW DFT code relaxed each charge at fixed volume and spin, first in r²SCAN (500 eV) from distorted starts and from the neighbouring charges' structures, and then in HSE06 (450 eV) from the best of those, at the k-point (¼, ¼, ¼), with Γ too for the band edges. Spin–orbit coupling and zero-point motion are left out. Charged cells have Kumagai and Oba's correction, and vertical levels that of Gake et al., both in our own code, with the film's dielectric constants from perturbation theory in r²SCAN, at Γ in one to three of its cells.", "known_error": "In our tests, mostly on vacancies, H and main-group guests in oxides and nitrides, a site's thermodynamic level in HSE06 moved by 0.05 eV in VASP at the same structures (root mean square), by 0.2 in a cell four times as large, and by 0.2 with 60% more starts, which moved a mean of six sites by 0.1. Most hardly moved, and a few by 1 eV or more. Those starts moved HSE06's vertical levels by 0.4 eV, and formation energies in both HSE06 and r²SCAN by 0.2, apart from two sites in Si₃N₄. Where we compared them, HSE06's gaps of such cells lay from about 1.5 eV under measured ones (SiO₂ and AlN) to about 1 over (Nb₂O₅), so whether a level near an edge is in a real film's gap isn't settled.", "check_against_measurements": "In HSE06, eleven vertical levels in amorphous oxides were 0.9 eV from measured absorption, photoemission and detrapping energies (root mean square), which misses our bar of 0.6, though an absorption also has the attraction that these leave out. The error in a change was 1.2 eV, against 2.1 for predicting none. HSE06's thermodynamic levels in two silicate glasses failed against redox potentials in melts: under 80% of pairs were in order, and changes were worse than predicting none. A melt compensates each charge and these cells don't, and the errors follow the defect's charge, by about 1 eV for each unit.", "warnings": ["Some of these results are doubtful; see the notes after them."], "definitions": "A level is the Fermi level at which two relaxed charges are equal in energy, whatever barrier lies between them. A vertical level keeps the atoms of its first charge, and has no attraction between electron and hole. Each method's edges are its own highest filled and lowest empty levels of the same cell with nothing added. They can be tail states, and they and the film's own traps can lie on the miscoordinated atoms that a fast quench leaves. U is the level at which a charge gains an electron less that at which it loses one. It is given only at sites where every carrier is on or beside the defect, so its mean needn't be the difference of the mean levels. A carrier counts as spread if under about half of it lies in a sphere of 15 atoms' volume. So small a cell can't hold a shallow, hydrogen-like state. A state with no unpaired electron is spin-restricted. Each method has its own state of each charge, which is the lowest that it found, except that one with a spread carrier has to be 0.7 eV lower to count, and one with a carrier trapped elsewhere 0.5 eV. Charges that weren't tried can be lower, as the film itself can trap further carriers. A bond is any contact within 0.45 Å of the covalent radii's sum that no third atom bridges at over 80°. Formation energies have the Fermi level at the method's own valence edge, and exchange atoms with F₂ molecules and O₂ molecules. They leave out what the glass itself gained, where undoing the defect shows a gain.", "charges_tried": ["+1", "0", "−1"], "sites": 6, "levels": [{"charges": "+1/0", "above_valence_edge_in_hse06_ev": {"mean": 4.73, "standard_deviation": 0.24, "sites": 6}, "below_conduction_edge_in_hse06_ev": {"mean": 2.76, "standard_deviation": 0.25, "sites": 6}, "above_valence_edge_by_site_in_hse06_ev": [4.76, 4.58, 5.01, 4.33, 4.88, 4.8], "above_valence_edge_in_r2scan_ev": {"mean": 3.79, "standard_deviation": 0.24, "sites": 6}, "notes_on_hse06": ["At all 6 sites the spin changes on the atoms beside the F, and hardly on the F itself."]}, {"charges": "0/−1", "above_valence_edge_in_hse06_ev": {"mean": 5.06, "standard_deviation": 0.46, "sites": 6}, "below_conduction_edge_in_hse06_ev": {"mean": 2.43, "standard_deviation": 0.46, "sites": 6}, "above_valence_edge_by_site_in_hse06_ev": [5.12, 5.12, 4.64, 5.89, 4.65, 4.94], "above_valence_edge_in_r2scan_ev": {"mean": 4.26, "standard_deviation": 0.46, "sites": 6}, "notes_on_hse06": ["At all 6 sites the spin changes on the atoms beside the F, and hardly on the F itself."]}, {"charges": "+1/−1", "above_valence_edge_in_hse06_ev": {"mean": 4.89, "standard_deviation": 0.12, "sites": 6}, "below_conduction_edge_in_hse06_ev": {"mean": 2.6, "standard_deviation": 0.12, "sites": 6}, "above_valence_edge_by_site_in_hse06_ev": [4.94, 4.85, 4.83, 5.11, 4.76, 4.87], "above_valence_edge_in_r2scan_ev": {"mean": 4.03, "standard_deviation": 0.13, "sites": 6}}], "vertical_levels": [{"from_charge": "+1", "to_charge": "0", "above_valence_edge_in_hse06_ev": {"mean": 7.28, "standard_deviation": 0.06, "sites": 3}, "below_conduction_edge_in_hse06_ev": {"mean": 0.21, "standard_deviation": 0.05, "sites": 3}, "above_valence_edge_by_site_in_hse06_ev": [null, 7.35, null, 7.27, null, 7.23], "notes_on_hse06": ["At 3 of the 6 sites there is no value, as a carrier lay away from the defect, the orbital nearest the gap wasn't the defect's, the changed state wasn't found on it, or a calculation failed. The mean leaves such sites out."]}, {"from_charge": "0", "to_charge": "+1", "above_valence_edge_in_hse06_ev": {"mean": 1.74, "standard_deviation": 0.19, "sites": 6}, "below_conduction_edge_in_hse06_ev": {"mean": 5.75, "standard_deviation": 0.19, "sites": 6}, "above_valence_edge_by_site_in_hse06_ev": [1.81, 1.55, 2.01, 1.51, 1.85, 1.72]}, {"from_charge": "0", "to_charge": "−1", "above_valence_edge_in_hse06_ev": {"mean": 7.4, "standard_deviation": 0.16, "sites": 6}, "below_conduction_edge_in_hse06_ev": {"mean": 0.1, "standard_deviation": 0.15, "sites": 6}, "above_valence_edge_by_site_in_hse06_ev": [7.43, 7.33, 7.59, 7.45, 7.12, 7.44], "notes_on_hse06": ["At 1 of the 6 sites it lies within the conduction band."]}, {"from_charge": "−1", "to_charge": "0", "above_valence_edge_in_hse06_ev": {"mean": 2.59, "standard_deviation": 0.97, "sites": 5}, "below_conduction_edge_in_hse06_ev": {"mean": 4.91, "standard_deviation": 0.99, "sites": 5}, "above_valence_edge_by_site_in_hse06_ev": [2.08, 2.41, 1.69, 4.22, 2.54, null], "notes_on_hse06": ["At 1 of the 6 sites there is no value, as a carrier lay away from the defect, the orbital nearest the gap wasn't the defect's, the changed state wasn't found on it, or a calculation failed. The mean leaves such sites out."]}], "u_by_charge_in_hse06_ev": {"0": {"mean": 0.33, "standard_deviation": 0.7, "sites": 6}}, "states_in_hse06": [{"charge": "+1", "sites_where_it_is_the_lowest_of_the_charges_tried_somewhere_in_the_gap": 6, "sites_by_unpaired_electrons": {"0": 6}, "bonds_of_the_added_F": {"Si": {"mean_number": 2.0, "mean_length_angstrom": 1.77}}, "formation_energy_in_hse06_ev": {"mean": -2.37, "standard_deviation": 0.15, "sites": 6}, "formation_energy_in_r2scan_ev": {"mean": -1.48, "standard_deviation": 0.15, "sites": 6}}, {"charge": "0", "sites_by_where_its_carriers_lie": {"on or beside the defect": 6}, "sites_where_it_is_the_lowest_of_the_charges_tried_somewhere_in_the_gap": 4, "sites_by_unpaired_electrons": {"1": 6}, "sites_by_element_with_most_spin": {"Si": 6}, "spin_on_the_added_F_where_the_state_has_unpaired_electrons": {"mean": 0.08, "standard_deviation": 0.01, "sites": 6}, "bonds_of_the_added_F": {"Si": {"mean_number": 1.0, "mean_length_angstrom": 1.58}}, "formation_energy_in_hse06_ev": {"mean": 2.36, "standard_deviation": 0.32, "sites": 6}, "formation_energy_in_r2scan_ev": {"mean": 2.32, "standard_deviation": 0.32, "sites": 6}}, {"charge": "−1", "sites_by_where_its_carriers_lie": {"on or beside the defect": 6}, "sites_where_it_is_the_lowest_of_the_charges_tried_somewhere_in_the_gap": 6, "sites_by_unpaired_electrons": {"0": 6}, "bonds_of_the_added_F": {"Si": {"mean_number": 1.0, "mean_length_angstrom": 1.65}}, "formation_energy_in_hse06_ev": {"mean": 7.42, "standard_deviation": 0.24, "sites": 6}, "formation_energy_in_r2scan_ev": {"mean": 6.58, "standard_deviation": 0.25, "sites": 6}}], "film": {"cells": 6, "atoms_in_a_cell": {"O": 72, "Si": 36}, "atoms_of_all_its_cells_by_number_of_bonds_in_r2scan": {"O": {"2": 432}, "Si": {"4": 216}}, "density_in_r2scan_rvv10_g_per_cm3": 2.26, "static_dielectric_constant_in_r2scan": 3.8, "electronic_dielectric_constant_in_r2scan": 2.14, "gap_in_hse06_ev": 7.49, "gap_in_r2scan_ev": 6.37, "cells_found_to_trap_one_hole_stably_with_nothing_added_in_hse06": "2 of 6", "cells_found_to_trap_one_electron_stably_with_nothing_added_in_hse06": "1 of 6"}, "notes_on_the_results": {"warnings": ["HSE06 often shares a hole between two O in silica, as at five of our six sites of Al there, where spin resonance finds it on one."]}, "run_times": ["a batch of r²SCAN relaxations in our DFT code, 94 runs (108 atoms): 15 to 736 s each on 16 vCPUs (AMD EPYC, Intel Xeon).", "a batch of r²SCAN single points in our DFT code, 6 runs (108 atoms): 9 to 12 s each on 16 vCPUs (AMD EPYC).", "a batch of HSE06 relaxations in our DFT code, 32 runs (2 to 108 atoms): 12 to 439 s each on 16 vCPUs (AMD EPYC).", "a batch of HSE06 single points in our DFT code, 12 runs (108 atoms): 28 to 526 s each on 16 vCPUs (AMD EPYC)."]}